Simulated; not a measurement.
{"formula": "Ca6Au5Zn", "space_group": "Immm", "property": "Bader charges", "method": {"name": "r²SCAN, with Bader's analysis of the density", "program": "our DFT code", "known_error": "In our tests on over 100 crystals, our DFT code's and VASP's mean charges of an element differed by 0.01 e in the median, and by about 0.3 e at most, in perchlorates, where our DFT code's match a calculation with all the electrons."}, "notes": ["Sites are numbered by element in the order of the structure's list, and are given only where an element's atoms differ by 0.05 e or more.", "A Bader charge is not an oxidation state: in a salt it's usually smaller, and in an alloy it also counts how the atoms share the space.", "Our own script averages the atoms' charges, and gives any maximum of the density on a bond between two like atoms of a non-metal or metalloid to those atoms.", "Electrons between the atoms, as in an electride, count as an atom's unless the density has a maximum there.", "The values leave out spin–orbit coupling."], "structure": {"cell": {"a": 5.113, "b": 7.204, "c": 15.329}, "sites": [["Ca", "4g", 0, 0.2462, 0], ["Ca", "8l", 0, 0.2517, 0.3317], ["Au", "2b", 0, 0.5, 0.5], ["Au", "4i", 0, 0, 0.1674], ["Au", "4j", 0.5, 0, 0.3392], ["Zn", "2c", 0.5, 0.5, 0]], "relaxed_in": "r²SCAN", "starting_structure": "a calculated one from the Alexandria database"}, "values": {"mean_charges_e": {"Ca": 1.37, "Au": -1.46, "Zn": -0.91}, "charges_of_unlike_sites_e": {"Au1": -1.5, "Au2": -1.4, "Au3": -1.51}, "mean_basin_volumes_Å3": {"Ca": 14.0, "Au": 34.0, "Zn": 28.4}}, "ground_state": {"method": "r²SCAN", "program": "our DFT code", "energy_above_hull_meV_per_atom": 50, "magnetic_order": "none"}, "notes_on_the_results": {"notes": ["The remaining notes are on the crystal's structure and ground state.", "The crystal's relaxation began in space group C2/m with 12 atoms in the primitive cell, and ended within 0.03 Å of the higher symmetry of space group Immm."]}, "run_times": {"this_property": ["Our DFT code, r²SCAN single point with Bader charges (12 atoms, 320 k-points): 16 s on 16 vCPUs (AMD EPYC)."]}}